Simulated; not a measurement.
{"formula": "Rh2IrIn3", "space_group": "Cmmm", "property": "relaxed structure and formation energy", "method": {"name": "r²SCAN", "program": "dft", "known_error": "On alloys and other crystals with few anions or none in our tests, it missed measured formation enthalpies by 0.05 eV per atom and volumes by 1.5% on average. Its competing phases and elements may have used any of our builds. Put on one zero, their energies agreed within 0.13 meV per atom in nine of ten, but about one magnetic run in fifty ended in another state."}, "notes": ["A learned potential took the relaxation's first steps, and DFT finished it. No distortion of lower symmetry was looked for, except any that an order of spins or orbitals brings, so the crystal may be unstable against one.", "The values with spin–orbit coupling rest on a further run, with no atom moved. All the others leave it out.", "The hull is built from a list of measured and predicted phases of these elements, in the same method. Most of those were relaxed by a learned potential and then loosely by DFT, which in a few left the potential's cell as it was.", "In our tests the cohesive energies of 22 transition metals missed by 0.4 eV per atom on average, and a compound carries its elements' errors in proportion.", "The states at the Fermi level are averaged over about 0.1 eV.", "A label such as Rh1 counts that element's sites, in the structure's order.", "The formation energy is relative to fcc Rh, fcc Ir and tetragonal In.", "Our list of phases has no other structure of this formula, so none was compared."], "structure": {"cell": {"a": 4.56, "b": 13.679, "c": 6.367}, "sites": [["Rh", "2a", 0, 0, 0], ["Rh", "2d", 0, 0, 0.5], ["Rh", "4i", 0, 0.3332, 0], ["Ir", "4j", 0, 0.333, 0.5], ["In", "4l", 0, 0.5, 0.2486], ["In", "8n", 0, 0.1659, 0.2476]], "relaxed_in": "r²SCAN", "before_relaxation": {"source": "a calculated one from the Alexandria database", "space_group": "Cmmm", "cell": {"a": 4.453, "b": 13.348, "c": 6.876}, "sites": [["Rh", "2a", 0, 0, 0], ["Rh", "2d", 0, 0, 0.5], ["Rh", "4i", 0, 0.3335, 0], ["Ir", "4j", 0, 0.333, 0.5], ["In", "4l", 0, 0.5, 0.2492], ["In", "8n", 0, 0.1663, 0.2479]]}}, "values": {"formation_energy_eV_per_atom": -0.392, "energy_above_hull_meV_per_atom": 33, "cohesive_energy_eV_per_atom": 4.59, "band_gap_eV": 0.0, "states_at_fermi_level_per_eV_per_atom": 0.55, "unenhanced_sommerfeld_coefficient_mJ_per_K2_per_mol_of_atoms": 1.3, "density_g_per_cm3": 12.42, "volume_Å3_per_atom": 16.55, "magnetic_order": "none", "formation_energy_with_spin_orbit_eV_per_atom": -0.385, "band_gap_with_spin_orbit_eV": 0.0, "states_at_fermi_level_with_spin_orbit_per_eV_per_atom": 0.54, "dimensions_of_bonding": 3, "is_polar": false, "nearest_neighbours_Å": {"Rh–In": 2.76, "Ir–In": 2.79}, "neighbours": {"Rh1": "8 In (4 at 2.76 and 4 at 2.78 Å) and 6 Rh (2 at 3.18 and 4 at 3.23 Å)", "Rh2": "8 In (4 at 2.78 and 4 at 2.79 Å), 2 Rh at 3.18 Å and 4 Ir at 3.23 Å", "Rh3": "8 In (4 at 2.77 and 4 at 2.78 Å), 2 Ir at 3.18 Å and 4 Rh (2 at 3.22 and 2 at 3.23 Å)", "Ir": "8 In at 2.79 Å, 4 Rh (2 at 3.18 and 2 at 3.23 Å) and 2 Ir at 3.22 Å", "In1": "6 Rh (4 at 2.78 and 2 at 2.79 Å), 2 Ir at 2.79 Å and 6 In (1 at 3.17, 1 at 3.20 and 4 at 3.22 Å)", "In2": "5 Rh (1 at 2.76, 2 at 2.77 and 2 at 2.78 Å), 3 Ir at 2.79 Å and 6 In at 3.15 to 3.24 Å"}, "lowest_mixture_of_other_formulas": [{"formula": "Rh3Ir2In6", "space_group": "P-3m1", "share_of_atoms": 0.611, "formation_energy_eV_per_atom": -0.415, "structure_is_from": "our own calculations"}, {"formula": "RhIn", "space_group": "Pm-3m", "share_of_atoms": 0.333, "formation_energy_eV_per_atom": -0.515, "structure_is_from": "the Materials Project"}, {"formula": "Ir", "share_of_atoms": 0.056}], "energy_above_that_mixture_meV_per_atom": 33}, "notes_on_the_results": {"notes": ["No lower state came from starting with parallel or opposed spins."]}, "run_times": {"relaxation_and_ground_state": ["The learned potential PET-MAD, first guess at the structure, which DFT may not use (12 atoms): 12 s on 4 vCPUs (AMD EPYC).", "r²SCAN single point, 10 runs (12 atoms): from 11 s (160 k-points, light settings) to 51 s (160 k-points, spin-polarised, light settings) on 4 vCPUs (AMD EPYC), summing to 5.1 min.", "r²SCAN single point, 2 runs (24 atoms, 80 k-points, spin-polarised, light settings): 15 to 23 s each on 16 vCPUs (AMD EPYC).", "r²SCAN relaxation (12 atoms, 192 k-points, 11 steps): 25 s on 16 vCPUs (AMD EPYC).", "r²SCAN single point with band energies (12 atoms, 216 k-points, bands at 214 k-points): 13 s on 16 vCPUs (AMD EPYC).", "r²SCAN single point with density of states (12 atoms, 135 k-points, 1,080-point k-mesh for the density of states): 14 s on 16 vCPUs (AMD EPYC).", "r²SCAN+SOC single point with density of states (12 atoms, 135 k-points, 1,080-point k-mesh for the density of states): 50 s on 16 vCPUs (AMD EPYC).", "Together these used 59 vCPU-minutes."]}}